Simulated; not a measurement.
{"series": "Core levels after adsorption of Hf(NMe2)4 on hydroxylated HfO₂", "what_changes": "its form and face", "about": "These values are gathered from the members' own records, and the series may have further members that aren't given here. A pair of members is compared in the methods that have both. The methods disagree on it if two put it in opposite orders, each by more than any stated margin, and it's otherwise too close to tell if one is within that margin. Signs are counted likewise. A percentage is null where the mean size is within the margin. Agreement between methods doesn't show that they're right.", "quantities": [{"quantity": "Hf 4f7/2 binding energy from the clean face's vacuum level, in eV", "methods_and_checks": ["Plane-wave PAW DFT in VASP 6.6.1, as the difference of total energies with and without a core hole, corrected on a surface for the hole's periodic images. Each functional takes the same structure, which r²SCAN+rVV10 in our DFT code relaxed, mostly from a learned potential's proposal. Each element's binding energies are tied to one measured line, so the functionals' agreement on their size shows little, and it's their changes between members that test them. The runs have a frozen core, and on our test molecules r²SCAN's 2p shifts of Al, Si, P and S were on average 6 to 7% larger than all-electron PySCF's, by up to 0.6 eV, and some metals' were off by as large a share or more. A small shift whose initial- and final-state parts nearly cancel can be off by a larger one. A member with unlike atoms of an element gives the sort that its note names. Unless the quantity names an element, that atom can be of another element from one member to the next, as the one that binds comes first. Outside metals each face has its own zero, its vacuum level, so a change of binding energy between faces includes that of their potentials, and spectra wouldn't show it as it stands. Members can differ in their site and coverage, and their own records have the known errors."], "members": [{"member": "hydroxylated monoclinic HfO₂(-111), with 2.3 terminal OH and 2.3 bridging OH per nm²", "note": "4f7/2 of Hf in Hf(NMe2)4, bonded to 4 N, and to 2 O of the surface; its sort is unchecked against measurements", "r²SCAN": 20.94, "HSE06": 20.95, "PBEsol": 20.59}, {"member": "hydroxylated monoclinic HfO₂(001), with 7.6 bridging OH per nm²", "note": "4f7/2 of Hf in Hf(NMe2)4, bonded to 4 N, and to 2 O of the surface; its sort is unchecked against measurements", "r²SCAN": 20.84, "HSE06": 20.85, "PBEsol": 20.5}, {"member": "amorphous HfO₂ with 6.7 OH per nm²", "note": "4f7/2 of Hf in Hf(NMe2)4, bonded to 4 N, and to O of the surface; its sort is unchecked against measurements", "r²SCAN": 20.08, "HSE06": 20.11, "PBEsol": 19.75}], "agreement": {"margin": 0.1, "all methods": {"on_each_member's_sign": {"agree": 3, "disagree": 0}, "on_each_pair's_order": {"agree": 2, "disagree": 0, "too_close_to_tell": 1}}, "HSE06 against r²SCAN": {"on_each_member's_sign": {"agree": 3, "disagree": 0}, "on_each_pair's_order": {"agree": 2, "disagree": 0, "too_close_to_tell": 1}, "mean_difference": 0.0167, "mean_absolute_difference_as_percent_of_the_mean_size": 0.1, "mean_absolute_difference_in_changes_between_members_as_percent_of_their_mean_size": 2.3}, "PBEsol against r²SCAN": {"on_each_member's_sign": {"agree": 3, "disagree": 0}, "on_each_pair's_order": {"agree": 2, "disagree": 0, "too_close_to_tell": 1}, "mean_difference": -0.34, "mean_absolute_difference_as_percent_of_the_mean_size": 1.6, "mean_absolute_difference_in_changes_between_members_as_percent_of_their_mean_size": 2.3}}}, {"quantity": "shift from free Hf(NMe2)4's Hf bonded to 4 N, in eV", "methods_and_checks": ["Plane-wave PAW DFT in VASP 6.6.1, as the difference of total energies with and without a core hole, corrected on a surface for the hole's periodic images. Each functional takes the same structure, which r²SCAN+rVV10 in our DFT code relaxed, mostly from a learned potential's proposal. Each element's binding energies are tied to one measured line, so the functionals' agreement on their size shows little, and it's their changes between members that test them. The runs have a frozen core, and on our test molecules r²SCAN's 2p shifts of Al, Si, P and S were on average 6 to 7% larger than all-electron PySCF's, by up to 0.6 eV, and some metals' were off by as large a share or more. A small shift whose initial- and final-state parts nearly cancel can be off by a larger one. A member with unlike atoms of an element gives the sort that its note names. Unless the quantity names an element, that atom can be of another element from one member to the next, as the one that binds comes first. Outside metals each face has its own zero, its vacuum level, so a change of binding energy between faces includes that of their potentials, and spectra wouldn't show it as it stands. Members can differ in their site and coverage, and their own records have the known errors."], "members": [{"member": "hydroxylated monoclinic HfO₂(-111), with 2.3 terminal OH and 2.3 bridging OH per nm²", "note": "4f7/2 of Hf in Hf(NMe2)4, bonded to 4 N, and to 2 O of the surface; counted from free Hf(NMe2)4's Hf bonded to 4 N; its sort is unchecked against measurements", "r²SCAN": 0.75, "HSE06": 0.76, "PBEsol": 0.67}, {"member": "hydroxylated monoclinic HfO₂(001), with 7.6 bridging OH per nm²", "note": "4f7/2 of Hf in Hf(NMe2)4, bonded to 4 N, and to 2 O of the surface; counted from free Hf(NMe2)4's Hf bonded to 4 N; its sort is unchecked against measurements", "r²SCAN": 0.64, "HSE06": 0.66, "PBEsol": 0.58}, {"member": "amorphous HfO₂ with 6.7 OH per nm²", "note": "4f7/2 of Hf in Hf(NMe2)4, bonded to 4 N, and to O of the surface; counted from free Hf(NMe2)4's Hf bonded to 4 N; its sort is unchecked against measurements", "r²SCAN": -0.11, "HSE06": -0.07, "PBEsol": -0.17}], "agreement": {"margin": 0.1, "all methods": {"on_each_member's_sign": {"agree": 2, "disagree": 0, "too_close_to_tell": 1}, "on_each_pair's_order": {"agree": 2, "disagree": 0, "too_close_to_tell": 1}}, "HSE06 against r²SCAN": {"on_each_member's_sign": {"agree": 2, "disagree": 0, "too_close_to_tell": 1}, "on_each_pair's_order": {"agree": 2, "disagree": 0, "too_close_to_tell": 1}, "mean_difference": 0.0233, "mean_absolute_difference_as_percent_of_the_mean_size": 4.7, "mean_absolute_difference_in_changes_between_members_as_percent_of_their_mean_size": 3.5}, "PBEsol against r²SCAN": {"on_each_member's_sign": {"agree": 3, "disagree": 0}, "on_each_pair's_order": {"agree": 2, "disagree": 0, "too_close_to_tell": 1}, "mean_difference": -0.0667, "mean_absolute_difference_as_percent_of_the_mean_size": 13.3, "mean_absolute_difference_in_changes_between_members_as_percent_of_their_mean_size": 2.3}}}, {"quantity": "N 1s binding energy from the clean face's vacuum level, in eV", "methods_and_checks": ["Plane-wave PAW DFT in VASP 6.6.1, as the difference of total energies with and without a core hole, corrected on a surface for the hole's periodic images. Each functional takes the same structure, which r²SCAN+rVV10 in our DFT code relaxed, mostly from a learned potential's proposal. Each element's binding energies are tied to one measured line, so the functionals' agreement on their size shows little, and it's their changes between members that test them. The runs have a frozen core, and on our test molecules r²SCAN's 2p shifts of Al, Si, P and S were on average 6 to 7% larger than all-electron PySCF's, by up to 0.6 eV, and some metals' were off by as large a share or more. A small shift whose initial- and final-state parts nearly cancel can be off by a larger one. A member with unlike atoms of an element gives the sort that its note names. Unless the quantity names an element, that atom can be of another element from one member to the next, as the one that binds comes first. Outside metals each face has its own zero, its vacuum level, so a change of binding energy between faces includes that of their potentials, and spectra wouldn't show it as it stands. Members can differ in their site and coverage, and their own records have the known errors."], "members": [{"member": "hydroxylated monoclinic HfO₂(-111), with 2.3 terminal OH and 2.3 bridging OH per nm²", "note": "1s of N in Hf(NMe2)4, bonded to 2 C and Hf, and to Hf of the surface; its sort is unchecked against measurements", "r²SCAN": 402.76, "HSE06": 402.84, "PBEsol": 402.93}, {"member": "hydroxylated monoclinic HfO₂(001), with 7.6 bridging OH per nm²", "note": "1s of N in Hf(NMe2)4, bonded to 2 C and Hf, and to Hf of the surface; its sort is unchecked against measurements", "r²SCAN": 402.65, "HSE06": 402.73, "PBEsol": 402.8}, {"member": "amorphous HfO₂ with 6.7 OH per nm²", "note": "1s of N in Hf(NMe2)4, bonded to 2 C and Hf, and to Hf of the surface; its sort is unchecked against measurements", "r²SCAN": 402.87, "HSE06": 403.01, "PBEsol": 402.98}], "agreement": {"margin": 0.1, "all methods": {"on_each_member's_sign": {"agree": 3, "disagree": 0}, "on_each_pair's_order": {"agree": 2, "disagree": 0, "too_close_to_tell": 1}}, "HSE06 against r²SCAN": {"on_each_member's_sign": {"agree": 3, "disagree": 0}, "on_each_pair's_order": {"agree": 3, "disagree": 0}, "mean_difference": 0.1, "mean_absolute_difference_as_percent_of_the_mean_size": 0.0, "mean_absolute_difference_in_changes_between_members_as_percent_of_their_mean_size": 27.3}, "PBEsol against r²SCAN": {"on_each_member's_sign": {"agree": 3, "disagree": 0}, "on_each_pair's_order": {"agree": 2, "disagree": 0, "too_close_to_tell": 1}, "mean_difference": 0.143, "mean_absolute_difference_as_percent_of_the_mean_size": 0.0, "mean_absolute_difference_in_changes_between_members_as_percent_of_their_mean_size": 27.3}}}, {"quantity": "shift from free Hf(NMe2)4's N bonded to 2 C and Hf, in eV", "methods_and_checks": ["Plane-wave PAW DFT in VASP 6.6.1, as the difference of total energies with and without a core hole, corrected on a surface for the hole's periodic images. Each functional takes the same structure, which r²SCAN+rVV10 in our DFT code relaxed, mostly from a learned potential's proposal. Each element's binding energies are tied to one measured line, so the functionals' agreement on their size shows little, and it's their changes between members that test them. The runs have a frozen core, and on our test molecules r²SCAN's 2p shifts of Al, Si, P and S were on average 6 to 7% larger than all-electron PySCF's, by up to 0.6 eV, and some metals' were off by as large a share or more. A small shift whose initial- and final-state parts nearly cancel can be off by a larger one. A member with unlike atoms of an element gives the sort that its note names. Unless the quantity names an element, that atom can be of another element from one member to the next, as the one that binds comes first. Outside metals each face has its own zero, its vacuum level, so a change of binding energy between faces includes that of their potentials, and spectra wouldn't show it as it stands. Members can differ in their site and coverage, and their own records have the known errors."], "members": [{"member": "hydroxylated monoclinic HfO₂(-111), with 2.3 terminal OH and 2.3 bridging OH per nm²", "note": "1s of N in Hf(NMe2)4, bonded to 2 C and Hf, and to Hf of the surface; counted from free Hf(NMe2)4's N bonded to 2 C and Hf; its sort is unchecked against measurements", "r²SCAN": -0.2, "HSE06": -0.16, "PBEsol": -0.2}, {"member": "hydroxylated monoclinic HfO₂(001), with 7.6 bridging OH per nm²", "note": "1s of N in Hf(NMe2)4, bonded to 2 C and Hf, and to Hf of the surface; counted from free Hf(NMe2)4's N bonded to 2 C and Hf; its sort is unchecked against measurements", "r²SCAN": -0.31, "HSE06": -0.27, "PBEsol": -0.33}, {"member": "amorphous HfO₂ with 6.7 OH per nm²", "note": "1s of N in Hf(NMe2)4, bonded to 2 C and Hf, and to Hf of the surface; counted from free Hf(NMe2)4's N bonded to 2 C and Hf; its sort is unchecked against measurements", "r²SCAN": -0.09, "HSE06": 0.01, "PBEsol": -0.15}], "agreement": {"margin": 0.1, "all methods": {"on_each_member's_sign": {"agree": 2, "disagree": 0, "too_close_to_tell": 1}, "on_each_pair's_order": {"agree": 2, "disagree": 0, "too_close_to_tell": 1}}, "HSE06 against r²SCAN": {"on_each_member's_sign": {"agree": 2, "disagree": 0, "too_close_to_tell": 1}, "on_each_pair's_order": {"agree": 3, "disagree": 0}, "mean_difference": 0.06, "mean_absolute_difference_as_percent_of_the_mean_size": 30.0, "mean_absolute_difference_in_changes_between_members_as_percent_of_their_mean_size": 27.3}, "PBEsol against r²SCAN": {"on_each_member's_sign": {"agree": 2, "disagree": 0, "too_close_to_tell": 1}, "on_each_pair's_order": {"agree": 2, "disagree": 0, "too_close_to_tell": 1}, "mean_difference": -0.0267, "mean_absolute_difference_as_percent_of_the_mean_size": 13.3, "mean_absolute_difference_in_changes_between_members_as_percent_of_their_mean_size": 27.3}}}, {"quantity": "C 1s binding energy from the clean face's vacuum level, in eV", "methods_and_checks": ["Plane-wave PAW DFT in VASP 6.6.1, as the difference of total energies with and without a core hole, corrected on a surface for the hole's periodic images. Each functional takes the same structure, which r²SCAN+rVV10 in our DFT code relaxed, mostly from a learned potential's proposal. Each element's binding energies are tied to one measured line, so the functionals' agreement on their size shows little, and it's their changes between members that test them. The runs have a frozen core, and on our test molecules r²SCAN's 2p shifts of Al, Si, P and S were on average 6 to 7% larger than all-electron PySCF's, by up to 0.6 eV, and some metals' were off by as large a share or more. A small shift whose initial- and final-state parts nearly cancel can be off by a larger one. A member with unlike atoms of an element gives the sort that its note names. Unless the quantity names an element, that atom can be of another element from one member to the next, as the one that binds comes first. Outside metals each face has its own zero, its vacuum level, so a change of binding energy between faces includes that of their potentials, and spectra wouldn't show it as it stands. Members can differ in their site and coverage, and their own records have the known errors."], "members": [{"member": "hydroxylated monoclinic HfO₂(-111), with 2.3 terminal OH and 2.3 bridging OH per nm²", "note": "1s of C in Hf(NMe2)4, bonded to 3 H and N; its sort is unchecked against measurements", "r²SCAN": 290.22, "HSE06": 290.23, "PBEsol": 290.2}, {"member": "hydroxylated monoclinic HfO₂(001), with 7.6 bridging OH per nm²", "note": "1s of C in Hf(NMe2)4, bonded to 3 H and N; its sort is unchecked against measurements", "r²SCAN": 290.36, "HSE06": 290.41, "PBEsol": 290.33}, {"member": "amorphous HfO₂ with 6.7 OH per nm²", "note": "1s of C in Hf(NMe2)4, bonded to 3 H and N; its sort is unchecked against measurements", "r²SCAN": 290.29, "HSE06": 290.36, "PBEsol": 290.25}], "agreement": {"margin": 0.1, "all methods": {"on_each_member's_sign": {"agree": 3, "disagree": 0}, "on_each_pair's_order": {"agree": 1, "disagree": 0, "too_close_to_tell": 2}}, "HSE06 against r²SCAN": {"on_each_member's_sign": {"agree": 3, "disagree": 0}, "on_each_pair's_order": {"agree": 1, "disagree": 0, "too_close_to_tell": 2}, "mean_difference": 0.0433, "mean_absolute_difference_as_percent_of_the_mean_size": 0.0, "mean_absolute_difference_in_changes_between_members_as_percent_of_their_mean_size": null}, "PBEsol against r²SCAN": {"on_each_member's_sign": {"agree": 3, "disagree": 0}, "on_each_pair's_order": {"agree": 1, "disagree": 0, "too_close_to_tell": 2}, "mean_difference": -0.03, "mean_absolute_difference_as_percent_of_the_mean_size": 0.0, "mean_absolute_difference_in_changes_between_members_as_percent_of_their_mean_size": null}}}, {"quantity": "shift from free Hf(NMe2)4's C bonded to 3 H and N, in eV", "methods_and_checks": ["Plane-wave PAW DFT in VASP 6.6.1, as the difference of total energies with and without a core hole, corrected on a surface for the hole's periodic images. Each functional takes the same structure, which r²SCAN+rVV10 in our DFT code relaxed, mostly from a learned potential's proposal. Each element's binding energies are tied to one measured line, so the functionals' agreement on their size shows little, and it's their changes between members that test them. The runs have a frozen core, and on our test molecules r²SCAN's 2p shifts of Al, Si, P and S were on average 6 to 7% larger than all-electron PySCF's, by up to 0.6 eV, and some metals' were off by as large a share or more. A small shift whose initial- and final-state parts nearly cancel can be off by a larger one. A member with unlike atoms of an element gives the sort that its note names. Unless the quantity names an element, that atom can be of another element from one member to the next, as the one that binds comes first. Outside metals each face has its own zero, its vacuum level, so a change of binding energy between faces includes that of their potentials, and spectra wouldn't show it as it stands. Members can differ in their site and coverage, and their own records have the known errors."], "members": [{"member": "hydroxylated monoclinic HfO₂(-111), with 2.3 terminal OH and 2.3 bridging OH per nm²", "note": "1s of C in Hf(NMe2)4, bonded to 3 H and N; counted from free Hf(NMe2)4's C bonded to 3 H and N (the mean of 8 such atoms, at 290.92 eV in r²SCAN, which lie from 290.85 to 290.98); its sort is unchecked against measurements", "r²SCAN": -0.7, "HSE06": -0.71, "PBEsol": -0.7}, {"member": "hydroxylated monoclinic HfO₂(001), with 7.6 bridging OH per nm²", "note": "1s of C in Hf(NMe2)4, bonded to 3 H and N; counted from free Hf(NMe2)4's C bonded to 3 H and N (the mean of 8 such atoms, at 290.92 eV in r²SCAN, which lie from 290.85 to 290.98); its sort is unchecked against measurements", "r²SCAN": -0.55, "HSE06": -0.53, "PBEsol": -0.56}, {"member": "amorphous HfO₂ with 6.7 OH per nm²", "note": "1s of C in Hf(NMe2)4, bonded to 3 H and N; counted from free Hf(NMe2)4's C bonded to 3 H and N (the mean of 8 such atoms, at 290.92 eV in r²SCAN, which lie from 290.85 to 290.98); its sort is unchecked against measurements", "r²SCAN": -0.62, "HSE06": -0.58, "PBEsol": -0.64}], "agreement": {"margin": 0.1, "all methods": {"on_each_member's_sign": {"agree": 3, "disagree": 0}, "on_each_pair's_order": {"agree": 1, "disagree": 0, "too_close_to_tell": 2}}, "HSE06 against r²SCAN": {"on_each_member's_sign": {"agree": 3, "disagree": 0}, "on_each_pair's_order": {"agree": 1, "disagree": 0, "too_close_to_tell": 2}, "mean_difference": 0.0167, "mean_absolute_difference_as_percent_of_the_mean_size": 3.7, "mean_absolute_difference_in_changes_between_members_as_percent_of_their_mean_size": null}, "PBEsol against r²SCAN": {"on_each_member's_sign": {"agree": 3, "disagree": 0}, "on_each_pair's_order": {"agree": 1, "disagree": 0, "too_close_to_tell": 2}, "mean_difference": -0.01, "mean_absolute_difference_as_percent_of_the_mean_size": 1.6, "mean_absolute_difference_in_changes_between_members_as_percent_of_their_mean_size": null}}}, {"quantity": "shift from the substrate's own line, of a surface atom that the species has changed, in eV", "methods_and_checks": ["Plane-wave PAW DFT in VASP 6.6.1, as the difference of total energies with and without a core hole, corrected on a surface for the hole's periodic images. Each functional takes the same structure, which r²SCAN+rVV10 in our DFT code relaxed, mostly from a learned potential's proposal. Each element's binding energies are tied to one measured line, so the functionals' agreement on their size shows little, and it's their changes between members that test them. The runs have a frozen core, and on our test molecules r²SCAN's 2p shifts of Al, Si, P and S were on average 6 to 7% larger than all-electron PySCF's, by up to 0.6 eV, and some metals' were off by as large a share or more. A small shift whose initial- and final-state parts nearly cancel can be off by a larger one. A member with unlike atoms of an element gives the sort that its note names. Unless the quantity names an element, that atom can be of another element from one member to the next, as the one that binds comes first. Outside metals each face has its own zero, its vacuum level, so a change of binding energy between faces includes that of their potentials, and spectra wouldn't show it as it stands. Members can differ in their site and coverage, and their own records have the known errors."], "members": [{"member": "hydroxylated monoclinic HfO₂(-111), with 2.3 terminal OH and 2.3 bridging OH per nm²", "note": "4f7/2 of surface Hf bonded to 6 O, and to N of the species; its sort is unchecked against measurements", "r²SCAN": -0.04, "HSE06": -0.02, "PBEsol": -0.06}, {"member": "hydroxylated monoclinic HfO₂(001), with 7.6 bridging OH per nm²", "note": "4f7/2 of surface Hf bonded to 6 O, and to N of the species; its sort is unchecked against measurements", "r²SCAN": -0.16, "HSE06": -0.13, "PBEsol": -0.15}, {"member": "amorphous HfO₂ with 6.7 OH per nm²", "note": "4f7/2 of surface Hf bonded to 6 O, and to N of the species; its sort is unchecked against measurements", "r²SCAN": 0.56, "HSE06": 0.64, "PBEsol": 0.48}], "agreement": {"margin": 0.1, "all methods": {"on_each_member's_sign": {"agree": 2, "disagree": 0, "too_close_to_tell": 1}, "on_each_pair's_order": {"agree": 2, "disagree": 0, "too_close_to_tell": 1}}, "HSE06 against r²SCAN": {"on_each_member's_sign": {"agree": 2, "disagree": 0, "too_close_to_tell": 1}, "on_each_pair's_order": {"agree": 3, "disagree": 0}, "mean_difference": 0.0433, "mean_absolute_difference_as_percent_of_the_mean_size": 17.1, "mean_absolute_difference_in_changes_between_members_as_percent_of_their_mean_size": 8.3}, "PBEsol against r²SCAN": {"on_each_member's_sign": {"agree": 2, "disagree": 0, "too_close_to_tell": 1}, "on_each_pair's_order": {"agree": 2, "disagree": 0, "too_close_to_tell": 1}, "mean_difference": -0.03, "mean_absolute_difference_as_percent_of_the_mean_size": 14.5, "mean_absolute_difference_in_changes_between_members_as_percent_of_their_mean_size": 12.5}}}]}